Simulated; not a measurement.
{"subject": "A step of wet etching: the Si–H bond of Si(OSiH₃)₂(SiH₃)–H, attacked in water by HO₂⁻, as an oxidant, with 3 further water molecules", "context": "The cluster is a free molecule that stands for one site of silicon's native oxide, with no lattice to hold it. The etchant is met in the SC-1 clean. Clusters and etchants are crossed systematically, so this needn't be a workable etch, and one step's rate isn't a film's etch rate.", "cluster_smiles": "[SiH3]O[Si:1]([SiH3])(O[SiH3])[H:2]", "etchant_smiles": "[O-:3][OH:4]", "numbered_atoms": "1 is the centre, 2 leaves it, and 3 or an atom like it attacks, and parts from 4. Protons on N, O, S and halogens are free to move, so the names are of the starting forms.", "total_charge": -1, "method": {"search": "A learned potential (OrbMol-v2), with a correction for the solvent that we fitted to DFT, searched at random for the complexes, intermediates and saddles, with protons passing directly or by way of the other molecules. It kept only paths on which the named etchant breaks the named bond, though a water may bind the centre too, and which leave the cluster's other bonds whole. So an attack by another of the molecules, on another bond or on a capping group may be faster. Most of that search ran on a quicker network that we taught to copy the potential, which then refined the lowest. All structures are closed shells, so no path by way of radicals, or of the solid's own electrons and holes, was searched.", "structures_and_vibrations": "B3LYP-D4 in PySCF, in a C-PCM continuum of water with SMD's radii (but at least 2 Å for metals), then converged the lowest candidates, followed each saddle downhill to both its ends by relaxations in short steps, and gave the vibrations, by differences of its forces. Its basis is def2-SVP on H to F, and def2-TZVP on heavier atoms without the main groups' f functions, with diffuse functions on N, chalcogens and halogens. Every structure, vibration and energy here is from DFT or beyond. ", "energies": "Final energies are single points by PySCF, in the def2-TZVPD basis with density fitting, in SMD's continuum of water at 25 °C, with SMD18's radii for Br and I and at least 2 Å for each metal. Elements past Kr have def2's scalar-relativistic core potentials, and there is no other relativity, no spin–orbit coupling and no counterpoise correction. The second continuum is C-PCM, with 1.2 times the van der Waals radii (1.32 Å for H, and at least 2.4 Å for metals) and no surface tensions. The values in a vacuum are on the same structures. There most ions with two or more negative charges don't bind their last electrons, which only the basis holds in. CCSD(T) is a composite estimate of its basis limit in a vacuum, with ωB97M-V's solvation energy added: Hartree–Fock in quadruple zeta, MP2's correlation extrapolated from triple and quadruple zeta (both by PySCF), and Psi4's DLPNO-CCSD(T) less its local MP2 in triple zeta, with its normal cut-offs, but for a tight one on pairs and looser ones on triples. The bases are jun-cc-pV(n+d)Z for H, B to F and Al to Cl, cc-pwCVnZ for the d block, and aug-cc-pwCVnZ less its highest diffuse shell for the heavier p block, with core potentials from Cu on. The d block's outer cores and the heavier p block's d shells are correlated, and other cores are frozen. On 14 small reactions of ours, the local approximation was 0.014 eV (0.6% of their mean size) from canonical CCSD(T) on average, and at most 0.04 eV (3%), and bound every complex a little too weakly.", "charges_and_bond_orders": "Charges, Wiberg's bond orders (both in intrinsic atomic orbitals) and frontier levels are ωB97M-V's in SMD. Atoms are numbered by their lines in that point's own structure, and angles are in degrees.", "free_energies": "A free energy adds to each method's energy the zero-point and thermal terms of a rigid rotor and harmonic oscillator, with Grimme's free-rotor entropy for soft modes, at 1 mol/L. Each state is the lowest arrangement that was found for it, with no symmetry number or entropy of conformers, so values are for one bond. Changes of conformer and of hydrogen bonds, the moves of protons away from an intermediate's centre or within the reactants' and products' complexes, and a metal's uptake of water are all taken to be fast.", "barriers_and_rates": "The barrier is the largest rise in free energy along the path, from the separate reactants, their complex, or any intermediate that is reached before that rise's top. B3LYP-D4, with estimated thermal terms, judges which minima off the path are so reached. But where such a minimum seemed deep enough to raise the barrier, and its way in lay within about 30 kJ/mol of that top, ωB97M-V at 25 °C settles it for all methods. Every method's barrier is along the path that is lowest by ωB97M-V, which needn't be its own lowest. Rates are Eyring's, with no tunnelling or recrossing. The continuum is that of pure water at 25 °C at every temperature, which is a rough stand-in for a hot or concentrated bath, and its own entropy is counted in the energy. Bringing molecules together costs a gas's entropy here, so a barrier from the separate reactants probably grows too fast with temperature, by roughly 15 kJ/mol in 100 K, and these rates give no reliable activation energy."}, "known_errors": "These calculations missed their check against measurements, in every method. On 31 measured rates of molecules in water, ωB97M-V's barriers are 13 kJ/mol (17%) off on average, which is over a hundredfold in rate. It orders 49 of 53 clearly different pairs of molecules' rates rightly, but its differences are about as far off as the measured ones are large. Against 19 etch rates of Si, Ge and their compounds, each taken as one site's barrier, it's 27 kJ/mol (30%) off, and orders only 16 of 21 clear pairs rightly, so it doesn't predict selectivities. Its 22 activation energies are 30 kJ/mol (51%) too low on average. No molecule tested an oxidation, fluoride's attack on Si, or any bond of Si or Ge but Si–O, and nothing tested HfO₂, ZrO₂, a low-k film or any III–V compound but AlN. For Si–Si and Si–H bonds, ωB97M-V's barriers are 4 kJ/mol (5%) off on average against five etch rates of silicon, in baths with no oxidant. In our oxidations by peroxides, ωB97M-V is on average 14 kJ/mol (about 12% of the barrier) above CCSD(T) at 100 highest saddles whose O–O is over 1.7 Å, by up to 49, but on average level with it at 292 shorter ones. So a barrier with a long O–O is probably too high, and its choice between two mechanisms with unlike O–O lengths is unreliable. The products' complex is the lowest oxidised form that was found, which may lie further steps beyond the last saddle. In our own tests, three new searches in place of the one, with an earlier and less thorough way of following them up, moved 102 barriers by 4 kJ/mol (6%) on average, 13 of them by over 10, and by at most 26. Converging and vibrating the structures again in a triple-zeta basis on every atom moved 21 smaller cases' barriers by 1.2 kJ/mol (1.4%) on average, and by at most 4. The forces leave out the grid's response. Adding it, on a finer grid, moved 34 structures' free energies by 0.3 kJ/mol on average (0.4% of a typical barrier), and by at most 3.", "separate_reactants": {"about": "The zero of every level is the cluster alone at 1 mol/L, and the etchant together with its waters at 1 mol/L, each in the continuum. The etchant's waters are arranged as in a further search, for forms with fewer hydrogen bonds, whose softer vibrations lower the free energy. ", "cluster": {"centre": "Si3", "centre's_charge": 1.24, "centre's_neighbours": [{"atoms": "Si3–H10", "group": "H, which leaves", "length_ang": 1.479, "bond_order": 0.88, "charge": -0.18}, {"atoms": "Si3–O2", "group": "O(Si)", "length_ang": 1.641, "bond_order": 0.73, "charge": -1.01, "hydrogen_bonds_accepted": 0, "angle_from_the_leaving_atom": 107}, {"atoms": "Si3–Si4", "group": "SiH₃", "length_ang": 2.351, "bond_order": 0.93, "charge": 0.31, "angle_from_the_leaving_atom": 114}, {"atoms": "Si3–O5", "group": "O(Si)", "length_ang": 1.641, "bond_order": 0.73, "charge": -1.01, "hydrogen_bonds_accepted": 0, "angle_from_the_leaving_atom": 107}], "highest_filled_eV": -9.711, "lowest_empty_eV": 0.897}, "etchant_with_its_waters": {"molecules": "HO₂⁻ + 3 H₂O", "highest_filled_eV": -8.871, "imaginary_modes_counted_as_real_per_cm": ["54i"]}}, "mechanism": "oxidation in several steps", "lowest_path_found": [{"point": "held point 1", "what": "No lower saddle was found for this part, in which Si3–O8 forms. In its place this is the structure relaxed with Si3–O8 held apart, from which DFT falls to the bonded side when it's let go.", "force_left_on_that_bond_eV_per_ang": 0.04, "free_energy_at_25_C_kJ_per_mol": {"ωB97M-V": 33.2, "PBE0-D3(BJ)": 36.1, "r²SCAN-D4": 31.7, "LC-ωPBE-D3(BJ)": 36.2, "ωB97M-V in C-PCM": 38.2}, "energy_without_thermal_terms_by_ωB97M-V_kJ_per_mol": -29.6, "centre": "Si3", "centre's_charge": 1.22, "centre's_neighbours": [{"atoms": "Si3–H7", "group": "H, which leaves", "length_ang": 1.478, "bond_order": 0.88, "charge": -0.17}, {"atoms": "Si3–O2", "group": "O(Si)", "length_ang": 1.641, "bond_order": 0.73, "charge": -1.01, "hydrogen_bonds_accepted": 0, "angle_from_the_leaving_atom": 107}, {"atoms": "Si3–Si4", "group": "SiH₃", "length_ang": 2.353, "bond_order": 0.93, "charge": 0.32, "angle_from_the_leaving_atom": 114}, {"atoms": "Si3–O5", "group": "O(Si)", "length_ang": 1.655, "bond_order": 0.71, "charge": -1.0, "hydrogen_bonds_accepted": 1, "angle_from_the_leaving_atom": 106}, {"atoms": "Si3–O8", "group": "O(O)", "length_ang": 3.369, "bond_order": 0, "charge": -0.55, "hydrogen_bonds_accepted": 3, "angle_from_the_leaving_atom": 74}]}, {"point": "intermediate 1", "what": "an adduct", "molecules": "Si₄H₁₁O₄⁻ + 3 H₂O", "free_energy_at_25_C_kJ_per_mol": {"ωB97M-V": 4.7, "PBE0-D3(BJ)": 9.8, "r²SCAN-D4": 0.5, "LC-ωPBE-D3(BJ)": 16.4, "ωB97M-V in C-PCM": -3.7}, "energy_without_thermal_terms_by_ωB97M-V_kJ_per_mol": -83.5, "centre": "Si3", "centre's_charge": 1.23, "centre's_neighbours": [{"atoms": "Si3–H7", "group": "H, which leaves", "length_ang": 1.491, "bond_order": 0.84, "charge": -0.23}, {"atoms": "Si3–O2", "group": "O(Si)", "length_ang": 1.707, "bond_order": 0.64, "charge": -1.0, "hydrogen_bonds_accepted": 1, "angle_from_the_leaving_atom": 114}, {"atoms": "Si3–Si4", "group": "SiH₃", "length_ang": 2.365, "bond_order": 0.87, "charge": 0.28, "angle_from_the_leaving_atom": 128}, {"atoms": "Si3–O5", "group": "O(Si)", "length_ang": 1.786, "bond_order": 0.49, "charge": -1.04, "hydrogen_bonds_accepted": 0, "angle_from_the_leaving_atom": 93}, {"atoms": "Si3–O8", "group": "O(O)", "length_ang": 1.825, "bond_order": 0.51, "charge": -0.54, "hydrogen_bonds_accepted": 1, "angle_from_the_leaving_atom": 90}]}, {"point": "saddle 1", "what": "Between the two ends of its descents, H7–O8 forms, Si3–H7 breaks, O8–O9 breaks and H26 moves from O11 to O9.", "unstable_mode_per_cm": "620i", "that_mode_mostly_changes": ["H7–O8", "O8–O9"], "free_energy_at_25_C_kJ_per_mol": {"ωB97M-V": 61.8, "PBE0-D3(BJ)": 50.2, "r²SCAN-D4": 10.9, "LC-ωPBE-D3(BJ)": 88.4, "ωB97M-V in C-PCM": 57.2}, "energy_without_thermal_terms_by_ωB97M-V_kJ_per_mol": -18.1, "centre": "Si3", "centre's_charge": 1.32, "centre's_neighbours": [{"atoms": "Si3–H7", "group": "H, which leaves", "length_ang": 1.629, "bond_order": 0.49, "charge": -0.2}, {"atoms": "Si3–O2", "group": "O(Si)", "length_ang": 1.688, "bond_order": 0.61, "charge": -1.02, "hydrogen_bonds_accepted": 0, "angle_from_the_leaving_atom": 163}, {"atoms": "Si3–Si4", "group": "SiH₃", "length_ang": 2.356, "bond_order": 0.88, "charge": 0.28, "angle_from_the_leaving_atom": 89}, {"atoms": "Si3–O5", "group": "O(Si)", "length_ang": 1.69, "bond_order": 0.64, "charge": -1.01, "hydrogen_bonds_accepted": 1, "angle_from_the_leaving_atom": 93}, {"atoms": "Si3–O8", "group": "O(O)", "length_ang": 1.701, "bond_order": 0.66, "charge": -0.56, "hydrogen_bonds_accepted": 1, "angle_from_the_leaving_atom": 63}], "other_changing_bonds": [{"atoms": "H7–O8", "length_ang": 1.737, "bond_order": 0.2}, {"atoms": "O8–O9", "length_ang": 1.698, "bond_order": 0.71}]}, {"point": "the products' complex", "molecules": "Si₄H₉O₃⁻ + 4 H₂O", "free_energy_at_25_C_kJ_per_mol": {"ωB97M-V": -454.9, "PBE0-D3(BJ)": -450.6, "r²SCAN-D4": -454.9, "LC-ωPBE-D3(BJ)": -452.3, "ωB97M-V in C-PCM": -453.8}, "energy_without_thermal_terms_by_ωB97M-V_kJ_per_mol": -532.4, "centre": "Si3", "centre's_charge": 1.5, "centre's_neighbours": [{"atoms": "Si3–H7", "group": "H(O), which leaves", "length_ang": 2.8, "bond_order": 0, "charge": 0.38}, {"atoms": "Si3–O2", "group": "O(Si)", "length_ang": 1.66, "bond_order": 0.68, "charge": -1.02, "hydrogen_bonds_accepted": 0}, {"atoms": "Si3–Si4", "group": "SiH₃", "length_ang": 2.339, "bond_order": 0.89, "charge": 0.29}, {"atoms": "Si3–O5", "group": "O(Si)", "length_ang": 1.658, "bond_order": 0.68, "charge": -1.02, "hydrogen_bonds_accepted": 0}, {"atoms": "Si3–O8", "group": "O", "length_ang": 1.595, "bond_order": 0.92, "charge": -1.03, "hydrogen_bonds_accepted": 2}]}], "barrier": {"at_25_C_kJ_per_mol": {"ωB97M-V": 61.8, "PBE0-D3(BJ)": 50.2, "r²SCAN-D4": 31.7, "LC-ωPBE-D3(BJ)": 88.4, "ωB97M-V in C-PCM": 61.0}, "range_over_the_methods_kJ_per_mol": 56.7, "that_range_as_percent_of_ωB97M-V's_barrier": 92, "by_ωB97M-V_it_runs": "from the separate reactants to saddle 1", "its_parts_by_ωB97M-V_kJ_per_mol": {"energy_in_a_vacuum": -92.6, "the_continuum": 74.5, "zero_point_energy": 11.5, "thermal_enthalpy": -6.2, "minus_T_times_entropy": 74.6}, "the_same_rise_by_the_structures'_B3LYP-D4_kJ_per_mol": 61.9}, "rates": [{"celsius": 25, "barrier_by_ωB97M-V_kJ_per_mol": 61.8, "log10_of_the_rate_per_second_with_1_mol_per_L_of_etchant": {"ωB97M-V": 2.0, "PBE0-D3(BJ)": 4.0, "r²SCAN-D4": 7.2, "LC-ωPBE-D3(BJ)": -2.7, "ωB97M-V in C-PCM": 2.1}, "log10_of_the_dilute_rate_constant_from_the_separate_reactants_by_ωB97M-V_L_per_mol_s": 2.0}, {"celsius": 80, "barrier_by_ωB97M-V_kJ_per_mol": 74.5, "log10_of_the_rate_per_second_with_1_mol_per_L_of_etchant": {"ωB97M-V": 1.9, "PBE0-D3(BJ)": 3.6, "r²SCAN-D4": 6.6, "LC-ωPBE-D3(BJ)": -2.1, "ωB97M-V in C-PCM": 2.5}}], "no_reactants'_complex": "By ωB97M-V at 25 °C, the lowest that was found lies above both the separate reactants and a saddle or held point that leads on from it, so it's left out, and the path starts from the separate reactants.", "net_reaction": {"about": "That bond's reaction with the neutral reagent, between separate molecules in the continuum with no explicit water, each at 1 mol/L but for water, which is pure. The path's own products may differ from these, as by taking up water. Against eight measured equilibria, ωB97M-V's net reactions are 28 kJ/mol (109%) too favourable for the four in which HF replaces a borate's OH, and 6 (47%) off on average for the rest.", "smiles": "OO + [SiH3]O[SiH]([SiH3])O[SiH3] >> O + O[Si]([SiH3])(O[SiH3])O[SiH3]", "free_energy_at_25_C_kJ_per_mol": {"ωB97M-V": -449.2, "PBE0-D3(BJ)": -441.9, "r²SCAN-D4": -446.8, "LC-ωPBE-D3(BJ)": -449.0, "CCSD(T)": -460.5, "ωB97M-V in C-PCM": -446.5}, "energy_without_thermal_terms_by_ωB97M-V_kJ_per_mol": -468.3}, "starts_in_the_search": 8292, "series": ["Si–H, with SiH₃ or OSiH₃ on the centre, in which what changes is the number of OSiH₃ groups on the centre", "Si(OSiH₃)₂(SiH₃)–H with each etchant"], "structures_ang": {"the separate cluster": ["Si -0.130 -2.521 0.706", "O -0.187 -1.541 -0.617", "Si -0.222 -0.019 -1.230", "Si -2.047 1.151 -0.322", "O 1.175 0.759 -0.861", "Si 2.127 1.476 0.278", "H 1.213 -2.439 1.330", "H -1.158 -2.097 1.688", "H -0.397 -3.907 0.261", "H -0.267 -0.149 -2.703", "H -3.322 0.463 -0.657", "H -2.097 2.537 -0.858", "H -1.918 1.218 1.158", "H 3.106 2.340 -0.419", "H 1.288 2.294 1.187", "H 2.836 0.436 1.060"], "held point 1": ["Si 3.130 -2.961 0.517", "O 2.535 -1.428 0.492", "Si 1.370 -0.332 0.124", "Si 0.287 -0.958 -1.869", "O 0.297 -0.280 1.384", "Si -0.562 -1.307 2.361", "H 2.019 0.994 0.076", "O -1.098 1.907 -0.366", "O -0.867 2.307 1.024", "O -3.035 0.156 0.002", "O -2.866 3.690 -1.188", "O 0.782 3.198 -1.671", "H 4.569 -2.916 0.169", "H 2.400 -3.802 -0.464", "H 2.959 -3.525 1.877", "H -1.030 -1.578 -1.566", "H 0.079 0.208 -2.763", "H 1.110 -1.963 -2.596", "H -1.534 -0.492 3.118", "H 0.368 -1.991 3.291", "H -1.262 -2.320 1.535", "H -0.439 1.507 1.385", "H -2.720 -0.706 -0.306", "H -2.269 0.788 -0.169", "H -2.206 3.004 -0.860", "H -3.733 3.328 -0.952", "H 1.627 2.800 -1.419", "H 0.087 2.672 -1.163"], "intermediate 1": ["Si 1.721 0.165 -1.882", "O 0.399 -0.157 -0.940", "Si 0.381 -0.888 0.602", "Si 0.690 0.477 2.509", "O 2.158 -1.067 0.579", "Si 3.262 -2.245 0.760", "H 0.147 -2.360 0.563", "O -1.405 -0.599 0.840", "O -2.292 -1.420 0.014", "O -2.547 1.842 0.951", "O -2.013 0.049 -2.260", "O -3.211 2.457 -1.604", "H 2.653 1.129 -1.251", "H 2.457 -1.057 -2.285", "H 1.173 0.793 -3.113", "H 1.577 1.627 2.161", "H 1.423 -0.307 3.547", "H -0.501 1.056 3.193", "H 4.519 -1.861 0.065", "H 2.791 -3.539 0.192", "H 3.585 -2.477 2.196", "H -2.326 -0.911 -0.840", "H -3.286 1.762 1.572", "H -2.128 0.939 0.925", "H -1.109 0.113 -1.880", "H -2.421 0.933 -2.106", "H -2.999 2.310 -0.645", "H -2.698 3.237 -1.861"], "saddle 1": ["Si 1.639 -2.381 -0.510", "O 0.512 -1.200 -0.565", "Si 0.417 0.477 -0.735", "Si 1.704 0.831 -2.676", "O -1.253 0.511 -0.987", "Si -2.253 1.752 -1.426", "H 0.480 2.081 -0.452", "O 1.010 0.977 0.780", "O 1.580 -0.253 1.803", "O -2.493 -0.692 1.348", "O -0.410 -1.806 2.744", "O -1.227 1.646 2.463", "H 1.418 -3.313 -1.647", "H 3.015 -1.830 -0.628", "H 1.530 -3.160 0.747", "H 2.005 -0.388 -3.486", "H 3.015 1.440 -2.305", "H 1.024 1.803 -3.579", "H -2.334 2.781 -0.361", "H -1.776 2.389 -2.678", "H -3.597 1.169 -1.648", "H 1.921 0.337 2.496", "H -0.415 1.511 1.934", "H -1.781 -1.193 1.816", "H -0.154 -2.708 2.501", "H 0.328 -1.230 2.402", "H -2.102 -0.464 0.484", "H -1.803 0.912 2.166"], "the products' complex": ["Si -2.400 1.500 1.647", "O -2.003 -0.019 1.160", "Si -0.898 -0.816 0.212", "Si -2.091 -2.364 -1.073", "O 0.045 -1.682 1.266", "Si 1.562 -1.692 1.903", "H 1.214 -0.365 -1.570", "O -0.031 0.203 -0.656", "O 2.025 -0.685 -2.068", "O -1.285 1.813 -2.377", "O 3.678 0.996 -0.531", "O 1.341 2.124 0.571", "H -1.411 2.008 2.630", "H -2.450 2.428 0.489", "H -3.736 1.439 2.286", "H -2.885 -3.304 -0.232", "H -3.040 -1.673 -1.989", "H -1.171 -3.181 -1.913", "H 2.569 -1.968 0.851", "H 1.873 -0.389 2.542", "H 1.617 -2.764 2.926", "H 1.899 -0.380 -2.978", "H -1.825 2.392 -1.819", "H -0.825 1.208 -1.730", "H 3.206 0.373 -1.129", "H 2.940 1.459 -0.076", "H 1.287 1.935 1.520", "H 0.794 1.406 0.136"]}, "run_times": ["search by a learned potential (OrbMol-v2) plus a model of solvation (28 atoms): 753 s on 32 vCPUs (AMD EPYC).", "convergence of saddles, with the descents to their ends, by B3LYP-D4 in C-PCM water, in PySCF, 2 runs (28 atoms): 897 to 1,161 s each on 8 vCPUs (AMD EPYC, Intel Xeon).", "relaxation of the lowest candidates by B3LYP-D4 in C-PCM water, in PySCF, 4 runs (17 to 28 atoms): 199 to 904 s each on 8 vCPUs (AMD EPYC).", "vibrations by B3LYP-D4 in C-PCM water, in PySCF, 5 runs (28 atoms): 594 to 719 s each on 32 vCPUs (AMD EPYC, Intel Xeon).", "search by a learned potential (OrbMol-v2) plus a model of solvation, 3 runs (12 to 17 atoms): 148 to 329 s each on 16 vCPUs (AMD EPYC).", "relaxation of the lowest candidates by B3LYP-D4 in C-PCM water, in PySCF, 4 runs (3 to 16 atoms): 17 to 212 s each on 4 vCPUs (AMD EPYC).", "vibrations by B3LYP-D4 in C-PCM water, in PySCF, 2 runs (16 to 17 atoms): 169 to 204 s each on 16 vCPUs (AMD EPYC).", "vibrations by B3LYP-D4 in C-PCM water, in PySCF, 3 runs (3 to 12 atoms): 7 to 170 s each on 4 vCPUs (AMD EPYC).", "search by a learned potential (OrbMol-v2) plus a model of solvation, 2 runs (3 to 4 atoms): 10 to 60 s each on 4 vCPUs (AMD EPYC).", "def2-TZVPD single points in PySCF, in four functionals in SMD water, and in ωB97M-V also in C-PCM and a vacuum, 10 runs (3 to 28 atoms): 18 to 1,156 s each on 4 vCPUs (AMD EPYC, Intel Xeon)."]}